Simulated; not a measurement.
{"formula": "Ti3Mn2", "space_group": "P4/mmm", "property": "orbital make-up of the electronic states", "method": {"name": "r²SCAN, with Löwdin's projections of the states", "program": "our DFT code", "known_error": "In our tests on 61 crystals, our DFT code and VASP agreed within 0.05 eV on a centre and 1 point on a share nine times in ten, but another choice of orbitals often changes a share by 10 to 60% of itself, and typically moves a centre by 0.1 eV, or by 0.3 for an early metal's d and 0.7 for a metal's p."}, "notes": ["Our DFT code projects the states on free atoms' orbitals, made orthogonal by Löwdin's method, and our own script averages over energy, so counts and shares are approximate.", "A shell's centre is the mean energy of the middle 80% of its filled states, over all its element's atoms, and its marks are the means around their 10% and 90% points. Its count includes its share of the bonds, so a formally empty shell has one too.", "Energies are from the Fermi level, and states are counted down to −12 eV, or −17 for Ti 3d. A shell may have gaps between its marks, so its centre is a mean and needn't be a level. Weight in a distant band can pull a mark far out, and the centre too.", "Densities of states are of both spins, and are converged to about 5%, except beside narrow peaks and in dips. Those at the Fermi level are averaged over about 0.1 eV, so beside a steep edge they take in its tail.", "The rest of the states lies in shells that aren't named, such as most elements' outer s, or in no orbital, as between the atoms. Most metals' empty p shells aren't projected on, so their neighbours' counts and shares take in part of that weight.", "The remaining notes are on the crystal's structure and ground state.", "r²SCAN can give a metal moments that are too large, or that the real one lacks, and can choose the wrong order."], "structure": {"cell": {"a": 3.023, "c": 15.771}, "sites": [["Ti", "1a", 0, 0, 0], ["Ti", "1d", 0.5, 0.5, 0.5], ["Ti", "2g", 0, 0, 0.1947], ["Ti", "2g", 0, 0, 0.3788], ["Mn", "2h", 0.5, 0.5, 0.0956], ["Mn", "2h", 0.5, 0.5, 0.2882]], "relaxed_in": "r²SCAN", "starting_structure": "a calculated one from the Alexandria database"}, "values": {"filled_shells": {"Ti 3d": {"electrons_per_atom": 3.0, "centre_eV": -1.54, "lower_mark_eV": -3.1, "upper_mark_eV": -0.3}, "Mn 3d": {"electrons_per_atom": 5.9, "centre_eV": -1.84, "lower_mark_eV": -3.1, "upper_mark_eV": -0.5}}, "states_at_the_fermi_level_per_eV_per_atom": 1.0, "mean_states_per_eV_per_atom_in_ranges_from_the_fermi_level": {"−1.5 to 0 eV": 1.33, "−0.3 to 0 eV": 1.21, "0 to 0.3 eV": 0.95, "0 to 1.5 eV": 0.86}, "shares_at_the_fermi_level_percent": {"Ti 3d": 50, "Mn 3d": 36, "the rest": 15}, "states_at_the_fermi_level_per_eV_per_atom_of_its_element": {"Ti 3d": 0.83, "Mn 3d": 0.89}}, "ground_state": {"method": "r²SCAN", "program": "our DFT code", "energy_above_hull_meV_per_atom": 25, "magnetic_order": "ferrimagnetic"}, "notes_on_the_results": {"notes": ["Within 1.5 eV of the Fermi level the density of states, per eV and atom and averaged over about 0.1 eV, is highest (1.52) at the lower end of that range. Within 1.5 eV of the Fermi level it is lowest (0.71) at +0.70 eV."]}, "run_times": {"this_property": ["Our DFT code, r²SCAN single point with density of states (10 atoms, 432 k-points, 2,420-point k-mesh for the density of states, spin-polarised): 44 s on 16 vCPUs (AMD EPYC)."]}}